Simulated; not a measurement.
{"series": "Guests in place of Ti at the Σ3 (112)[1-10] symmetric tilt boundary of TiN (rock salt)", "what_changes": "the guest", "about": "These values are gathered from the members' own records, and the series may have further members that aren't given here. A pair of members is compared in the methods that have both. The methods disagree on it if two put it in opposite orders, each by more than any stated margin, and it's otherwise too close to tell if one is within that margin. Signs are counted likewise. A percentage is null where the mean size is within the margin. Agreement between methods doesn't show that they're right.", "quantities": [{"quantity": "segregation energy, in eV: the guest's lowest form at the boundary less its lowest in the bulk, so negative where it's bound", "methods_and_checks": ["r²SCAN relaxations, from a learned potential's search, with the other methods as single points on those structures, scaled to their own lattices. They're at 0 K, with one guest in a small periodic cell. A guest is kept to its named sort of site, in the bulk too, though it may prefer another. In our tests on 6 cases in conducting compounds, twice the area moved the lowest segregation energy by 0.03 eV on average (3% of the mean size, and at most 0.05 eV), and the change in the work of separation by 0.02 eV on average (2% of the mean size, and at most 0.03 eV). Harder searches on other potentials found a form over 0.05 eV lower, in the bulk or at the boundary, in 1 of 20 random cases, and on the faces in 1 of 20. The wider cells were of NiAl, RuAl and TiN, the searches were in those, ZrN and TaN, and neither had a silicide or an antisite. Too few measurements could be compared to pass or fail our segregation energies in conducting compounds. Against the only one, a loosely measured free energy in NiAl, r²SCAN bound the guest too strongly, by 438% of the measured size."], "members": [{"member": "Al in place of Ti", "r²SCAN": -0.08, "PBEsol": -0.12, "RPBE": -0.09}, {"member": "Si in place of Ti", "r²SCAN": -1.03, "PBEsol": -0.78, "RPBE": -0.88}, {"member": "Cu in place of Ti", "r²SCAN": -0.89, "PBEsol": -0.99, "RPBE": -0.85}], "agreement": {"margin": 0.05, "all methods": {"on_each_member's_sign": {"agree": 3, "disagree": 0}, "on_each_pair's_order": {"agree": 2, "disagree": 1}}, "PBEsol against r²SCAN": {"on_each_member's_sign": {"agree": 3, "disagree": 0}, "on_each_pair's_order": {"agree": 2, "disagree": 1}, "mean_difference": 0.0367, "mean_absolute_difference_as_percent_of_the_mean_size": 19.5, "mean_absolute_difference_in_changes_between_members_as_percent_of_their_mean_size": 36.8}, "RPBE against r²SCAN": {"on_each_member's_sign": {"agree": 3, "disagree": 0}, "on_each_pair's_order": {"agree": 2, "disagree": 0, "too_close_to_tell": 1}, "mean_difference": 0.06, "mean_absolute_difference_as_percent_of_the_mean_size": 10.0, "mean_absolute_difference_in_changes_between_members_as_percent_of_their_mean_size": 16.8}}}, {"quantity": "change in the ideal work of separation, in eV for each guest, when the boundary is parted into two free faces, with the guest in its lowest form on or just under either face", "methods_and_checks": ["r²SCAN relaxations, from a learned potential's search, with the other methods as single points on those structures, scaled to their own lattices. They're at 0 K, with one guest in a small periodic cell. A guest is kept to its named sort of site, in the bulk too, though it may prefer another. In our tests on 6 cases in conducting compounds, twice the area moved the lowest segregation energy by 0.03 eV on average (3% of the mean size, and at most 0.05 eV), and the change in the work of separation by 0.02 eV on average (2% of the mean size, and at most 0.03 eV). Harder searches on other potentials found a form over 0.05 eV lower, in the bulk or at the boundary, in 1 of 20 random cases, and on the faces in 1 of 20. The wider cells were of NiAl, RuAl and TiN, the searches were in those, ZrN and TaN, and neither had a silicide or an antisite. Too few measurements could be compared to pass or fail our changes to cohesion in conducting compounds. r²SCAN had the right sign for 0 of 2 guests that mechanical tests find to strengthen NiAl's boundaries, or for 2 of 2 with the guest left where the cut finds it. No other compound was checked."], "members": [{"member": "Al in place of Ti", "r²SCAN": -0.13, "PBEsol": -0.13, "RPBE": -0.12}, {"member": "Si in place of Ti", "r²SCAN": -1.22, "PBEsol": -1.09, "RPBE": -1.47}, {"member": "Cu in place of Ti", "r²SCAN": -0.54, "PBEsol": -0.68, "RPBE": -1.03}], "agreement": {"margin": 0.05, "all methods": {"on_each_member's_sign": {"agree": 3, "disagree": 0}, "on_each_pair's_order": {"agree": 3, "disagree": 0}}, "PBEsol against r²SCAN": {"on_each_member's_sign": {"agree": 3, "disagree": 0}, "on_each_pair's_order": {"agree": 3, "disagree": 0}, "mean_difference": -0.00333, "mean_absolute_difference_as_percent_of_the_mean_size": 14.3, "mean_absolute_difference_in_changes_between_members_as_percent_of_their_mean_size": 24.8}, "RPBE against r²SCAN": {"on_each_member's_sign": {"agree": 3, "disagree": 0}, "on_each_pair's_order": {"agree": 3, "disagree": 0}, "mean_difference": -0.243, "mean_absolute_difference_as_percent_of_the_mean_size": 39.7, "mean_absolute_difference_in_changes_between_members_as_percent_of_their_mean_size": 45.9}}}]}